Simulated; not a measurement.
{"formula": "Zr3Sn", "space_group": "Pm-3m", "property": "Mössbauer parameters", "of": {"nucleus": "119Sn"}, "method": {"name": "r²SCAN", "program": "dft", "known_error": "In our tests its isomer shifts missed 27 measured ones by 0.12 mm/s on average, and its splittings were typically a quarter off, and too large for tin(II)."}, "notes": ["The parameters are for atoms at rest. Velocities are for the γ ray of 23.87 keV.", "The isomer shift is against CaSnO₃ or SnO₂, from the density at the nucleus by a straight line that is fitted to the measured shifts of 27 sites. How well it ranks similar crystals hasn't been tested.", "The values leave out spin–orbit coupling."], "caution": "The crystal's structure or ground state is in some doubt; see the notes after the results.", "structure": {"cell": {"a": 4.468}, "sites": [["Zr", "3c", 0, 0.5, 0.5], ["Sn", "1a", 0, 0, 0]], "relaxed_in": "r²SCAN", "starting_structure": "a calculated one from the Alexandria database"}, "values": {"sites": {"Sn": {"isomer_shift_mm_per_s": 1.46, "quadrupole_splitting_mm_per_s": 0}}}, "ground_state": {"method": "r²SCAN", "program": "dft", "energy_above_hull_meV_per_atom": 30, "magnetic_order": "none"}, "notes_on_the_results": {"notes": ["By Löwdin's projections, Sn's valence shell holds 1.30 s and 3.25 p electrons. These counts move charge from anions to cations, so they compare only between sites with like neighbours, and to about 0.03 electron. In a few test crystals an s electron was worth about +3.6 mm/s of shift, and a p electron −0.4.", "The remaining notes are on the crystal's structure and ground state.", "Another structure of this formula, one from the Materials Project in space group Pm-3n, lies 6 meV per atom below the crystal."]}, "run_times": {"this_property": ["r²SCAN single point with electric field gradients, 2 runs (4 atoms): 9 s (4,394 k-points) and 47 s (11,664 k-points) on 4 vCPUs.", "r²SCAN single point (4 atoms, 2,916 k-points): 13 s on 4 vCPUs (Intel Xeon).", "Together these used 4.6 vCPU-minutes."]}}